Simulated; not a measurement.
{"formula": "C4H5N3S", "space_group": "P-1", "property": "orbital make-up of the electronic states", "method": {"name": "r²SCAN+rVV10, with Löwdin's projections of the states", "program": "our DFT code", "known_error": "In our tests on 61 crystals, our DFT code and VASP agreed within 0.05 eV on a centre and 1 point on a share nine times in ten, but another choice of orbitals often changes a share by 10 to 60% of itself, and typically moves a centre by 0.1 eV, or by 0.3 for an early metal's d and 0.7 for a metal's p."}, "notes": ["Our DFT code projects the states on free atoms' orbitals, made orthogonal by Löwdin's method, and our own script averages over energy, so counts and shares are approximate.", "A shell's centre is the mean energy of the middle 80% of its filled states, over all its element's atoms, and its marks are the means around their 10% and 90% points. Its count includes its share of the bonds, so a formally empty shell has one too.", "Energies are from the valence-band top, and states are counted down to −12 eV. A shell may have gaps between its marks, so its centre is a mean and needn't be a level. Weight in a distant band can pull a mark far out, and the centre too.", "The shares of the highest filled and the lowest empty state are means over any states that are degenerate with them. Those within 0.3 eV can differ, since a flatter band nearby can outweigh that state.", "The rest of the states lies in shells that aren't named, such as most elements' outer s, or in no orbital, as between the atoms.", "The remaining notes are on the crystal's structure and ground state.", "In a crystal of molecules, the gap in r²SCAN+rVV10 was typically 35 to 45% narrower than by G₀W₀ in our tests."], "caution": "Some of these results are doubtful; see the notes after them.", "structure": {"cell": {"a": 6.462, "b": 6.442, "c": 6.654, "alpha": 80.82, "beta": 80.93, "gamma": 83.18}, "sites": [["C", "2i", 0.0588, 0.1603, 0.1916], ["C", "2i", 0.1883, 0.3194, 0.2481], ["C", "2i", 0.3588, 0.2948, 0.7286], ["C", "2i", 0.4312, 0.015, 0.2544], ["H", "2i", 0.055, 0.1788, 0.0266], ["H", "2i", 0.1002, 0.8329, 0.7267], ["H", "2i", 0.1354, 0.352, 0.4056], ["H", "2i", 0.1777, 0.4672, 0.1431], ["H", "2i", 0.4746, 0.6885, 0.7607], ["N", "2i", 0.3146, 0.4766, 0.7271], ["N", "2i", 0.3828, 0.0914, 0.7319], ["N", "2i", 0.4049, 0.2241, 0.2296], ["S", "2i", 0.1949, 0.9023, 0.2682]], "relaxed_in": "r²SCAN+rVV10", "starting_structure": "a measured one from the Crystallography Open Database"}, "values": {"filled_shells": {"C 2p": {"electrons_per_atom": 2.5, "centre_eV": -5.1, "lower_mark_eV": -9.3, "upper_mark_eV": -2.7}, "H 1s": {"electrons_per_atom": 0.7, "centre_eV": -5.81, "lower_mark_eV": -10.2, "upper_mark_eV": -2.0}, "N 2p": {"electrons_per_atom": 3.7, "centre_eV": -3.82, "lower_mark_eV": -9.6, "upper_mark_eV": -0.3}, "S 3p": {"electrons_per_atom": 4.0, "centre_eV": -2.56, "lower_mark_eV": -6.9, "upper_mark_eV": -0.2}}, "shares_within_0.3_eV_of_the_valence_band_top_percent": {"N 2p": 53, "S 3p": 35, "H 1s": 6, "C 2p": 5, "the rest": 1}, "shares_within_0.3_eV_of_the_conduction_band_bottom_percent": {"C 2p": 49, "N 2p": 33, "S 3p": 8, "H 1s": 2, "the rest": 8}, "shares_of_the_highest_filled_state_percent": {"S 3p": 66, "N 2p": 23, "C 2p": 5, "H 1s": 4, "the rest": 1}, "shares_of_the_lowest_empty_state_percent": {"C 2p": 50, "N 2p": 34, "S 3p": 5, "H 1s": 4, "the rest": 7}}, "ground_state": {"method": "r²SCAN+rVV10", "program": "our DFT code", "energy_above_hull_meV_per_atom": 209, "magnetic_order": "none"}, "notes_on_the_results": {"notes": ["What a shell has below the lowest energy that is counted, as in the 2s bands of N, O and F, is left out, so its count can be short. That limit may run through a band here, so the marks and centres of H 1s may depend on it.", "The remaining notes are on the crystal's structure and ground state.", "Learned potentials relaxed some other structures of this formula and put them higher, and DFT didn't calculate them, so one may still be lower."]}, "run_times": {"this_property": ["Our DFT code, r²SCAN+rVV10 single point with density of states (26 atoms, 4×4×4 k-mesh, 9×9×9 k-mesh for the density of states): 45 s on 16 vCPUs (AMD EPYC)."]}}